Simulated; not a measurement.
{"formula": "Ag7PbP3S12", "space_group": "P2_1/c", "property": "the gap, split-off energies, and Rashba and valley splittings of an insulator", "method": {"name": "a study of the band edges with spin–orbit coupling, starting from the crystal as relaxed in r²SCAN", "program": "dft", "settings": {"functional": "r2SCAN"}, "run_in": "r²SCAN with spin–orbit coupling", "as_run": ["The DFT code calculated the crystal again in r²SCAN with spin–orbit coupling, self-consistently and with no atom moved."], "in_general": "The DFT code finds the band edges self-consistently with spin–orbit coupling, on the ground state's structure. A Rashba or other linear coefficient is half the slope at which the spins' branches part, from where time reversal joins them. In r²SCAN, split-off energies lie typically 5% under the measurements in Carrier and Wei (arXiv:cond-mat/0403409). One giant Rashba splitting matches Sakano's photoemission (arXiv:1205.3005). The gaps are too narrow. The DFT code gives the levels and spins. Our own scripts take their differences and slopes, and take the crystal field out of a split-off energy by Hopfield's model."}, "notes": ["The DFT code calculated the crystal again in r²SCAN with spin–orbit coupling, self-consistently and with no atom moved.", "The crystal has an inversion, which with time reversal keeps every level twofold, so no band's spins are split."], "structure": {"cell": {"a": 10.866, "b": 9.927, "c": 21.347, "beta": 118.97}, "sites": [["Ag", "4e", 0.0213, 0.1072, 0.4258], ["Ag", "4e", 0.0361, 0.6094, 0.5681], ["Ag", "4e", 0.3239, 0.1137, 0.2434], ["Ag", "4e", 0.3332, 0.7075, 0.0838], ["Ag", "4e", 0.356, 0.6378, 0.916], ["Ag", "4e", 0.3821, 0.5143, 0.5302], ["Ag", "4e", 0.3841, 0.1026, 0.7549], ["Pb", "4e", 0.0722, 0.5371, 0.2865], ["P", "4e", 0.0282, 0.7447, 0.4172], ["P", "4e", 0.3135, 0.7476, 0.7311], ["P", "4e", 0.3342, 0.2489, 0.4052], ["S", "4e", 0.0852, 0.2468, 0.6923], ["S", "4e", 0.1083, 0.2467, 0.0433], ["S", "4e", 0.1207, 0.2358, 0.3521], ["S", "4e", 0.1408, 0.5637, 0.4355], ["S", "4e", 0.1756, 0.6041, 0.9597], ["S", "4e", 0.1995, 0.7117, 0.7831], ["S", "4e", 0.241, 0.5824, 0.1673], ["S", "4e", 0.2848, 0.5898, 0.6609], ["S", "4e", 0.3802, 0.0683, 0.871], ["S", "4e", 0.4095, 0.2449, 0.0131], ["S", "4e", 0.4271, 0.0943, 0.3783], ["S", "4e", 0.48, 0.2404, 0.1949]], "relaxed_in": "r²SCAN", "starting_structure": "a measured one from the Crystallography Open Database"}, "values": {"band_gap_with_spin–orbit_coupling_in_r²SCAN_in_eV": 1.75, "split-off_energy_of_the_valence_edge_in_r²SCAN_in_eV": null, "spin_splitting_at_the_valence_edge_in_r²SCAN_in_meV": 0, "linear_coefficient_of_the_valence_edge's_spin_splitting_in_r²SCAN_in_eV_Å": 0, "share_of_Rashba's_pattern_in_the_valence_edge's_spins_in_r²SCAN_in_%": 0, "share_of_the_valence_edge's_spins_on_one_axis_in_r²SCAN_in_%": null, "overall_share_of_the_valence_edge's_spins_on_one_axis_in_r²SCAN_in_%": null, "split-off_energy_of_the_conduction_edge_in_r²SCAN_in_eV": null, "spin_splitting_at_the_conduction_edge_in_r²SCAN_in_meV": 0, "linear_coefficient_of_the_conduction_edge's_spin_splitting_in_r²SCAN_in_eV_Å": 0, "share_of_Rashba's_pattern_in_the_conduction_edge's_spins_in_r²SCAN_in_%": 0, "share_of_the_conduction_edge's_spins_on_one_axis_in_r²SCAN_in_%": null, "overall_share_of_the_conduction_edge's_spins_on_one_axis_in_r²SCAN_in_%": null, "valley_splitting_of_the_valence_edge_in_r²SCAN_in_meV": 0}, "notes_on_the_results": {"notes": ["Band gap with the coupling: 1.75 eV, indirect, from a point near k = (0.17, 0, 0) to the zone-boundary point k = (0.5, 0, 0), against 2.03 eV without it. At the conduction edge's k-point the direct gap is only 4.5 meV wider. Here k is in the reciprocal axes of the conventional cell.", "Without the coupling, neither edge is a threefold level that lies clear of the other bands, so no split-off energy is given."]}, "run_times": {"this_calculation": ["r²SCAN+SOC single point with band energies (92 atoms, 8 k-points, with a search for the band edges over many further k-points): 4.9 min on 16 vCPUs (Intel Xeon)."]}}